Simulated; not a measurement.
{"formula": "CoCrTe2", "space_group": "P2_1/c", "property": "Bader charges", "method": {"name": "r²SCAN+rVV10, with Bader's analysis of the density", "program": "our DFT code", "known_error": "In our tests on over 100 crystals, our DFT code's and VASP's mean charges of an element differed by 0.01 e in the median, and by about 0.3 e at most, in perchlorates, where our DFT code's match a calculation with all the electrons."}, "notes": ["A Bader charge is not an oxidation state: in a salt it's usually smaller, and in an alloy it also counts how the atoms share the space.", "Our own script averages the atoms' charges, and gives any maximum of the density on a bond between two like atoms of a non-metal or metalloid to those atoms.", "Electrons between the atoms, as in an electride, count as an atom's unless the density has a maximum there.", "The values leave out spin–orbit coupling.", "The remaining notes are on the crystal's structure and ground state.", "r²SCAN+rVV10 can give a metal moments that are too large, or that the real one lacks, and can choose the wrong order.", "r²SCAN puts the magnetic metals Cr, Fe and Co too low in energy beside many of their compounds, so this crystal's energy above the hull may be too high."], "caution": "The crystal's structure or ground state is in some doubt; see the notes after the results.", "structure": {"cell": {"a": 8.017, "b": 6.586, "c": 8.174, "beta": 117.75}, "sites": [["Co", "4e", 0.1201, 0.1211, 0.0605], ["Cr", "4e", 0.0244, 0.5357, 0.812], ["Te", "4e", 0.2123, 0.7383, 0.1432], ["Te", "4e", 0.3029, 0.2554, 0.8955]], "relaxed_in": "r²SCAN+rVV10", "starting_structure": "a calculated one from the Alexandria database"}, "values": {"mean_charges_e": {"Co": 0.17, "Cr": 0.9, "Te": -0.53}, "mean_basin_volumes_Å3": {"Co": 13.1, "Cr": 12.4, "Te": 35.0}}, "ground_state": {"method": "r²SCAN+rVV10", "program": "our DFT code", "energy_above_hull_meV_per_atom": 135, "magnetic_order": "antiferromagnetic"}, "notes_on_the_results": {"notes": ["The remaining notes are on the crystal's structure and ground state.", "The ground state's bands, in r²SCAN+rVV10, touch or overlap only slightly, and that functional can close a real gap."]}, "run_times": {"this_property": ["Our DFT code, r²SCAN+rVV10 single point with Bader charges (32 atoms, 128 k-points, spin-polarised): 6.1 min on 16 vCPUs (Intel Xeon)."]}}